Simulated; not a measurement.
{"fragment": "MoO(NH3)Cl4", "formula": "MoH3NOCl4", "face": "β-Mo₂N(001)", "about": "Part of a network of reactions for the thermal atomic layer deposition of Mo2N on itself. The slab was cut from the crystal at rev-vdW-DF2's lattice (a = 4.244, c = 7.987 Å), and is 10.3 Å thick, with its lowest 67% of atoms held and Mo and N outermost. In rev-vdW-DF2 it had the lowest surface energy of 12 endings with the film's own formula, of 8 low-index faces that aren't polar, each in its smallest cell. In rev-vdW-DF2's tests of this slab with Cl, CO and an adatom, a finer k-mesh than the energies' moved an energy of adsorption by up to 0.03 eV (1.3%), a wider cell (where the site was the same) by 0.01 eV (0.4%), and more held layers by 0.01 eV (0.6%), where the percentages are of those energies' mean size. In rev-vdW-DF2 3.5% of the bulk crystal's phonon modes are imaginary, down to 125i cm⁻¹, so it may distort, though this slab didn't. By that functional's static energies this ending would take up more N wherever the film is stable, so a lone fragment here binds to a face that would probably be partly covered. Vibrations are taken on a rigid slab, so by the reduced mass the stretch of a bond to one of its N, other than H's, can be a quarter or more too low. The film is taken to be this form of the crystal, though it may grow in another, or be amorphous.", "method": "Plane-wave PAW DFT. rev-vdW-DF2 made the structures and vibrations, from starts that learned potentials proposed, and r²SCAN+rVV10, optB88-vdW and RPBE are single points on those structures. optB88-vdW is close kin to rev-vdW-DF2, so their agreement shows little, and RPBE has no dispersion, so it binds large fragments too weakly. A star marks what is adsorbed. Each fragment is alone in its cell on a clean face, where a film that grows is crowded and rough. Energies are electronic, with no zero-point energy unless they say so. The slab is Mo72N36, with its lowest 72 atoms held, in a cell of 1.08 nm² by 27.5 Å, with a dipole correction. Its k-mesh is 2×2 shifted for structures and 3×3 shifted for energies, which are extrapolated from a Gaussian smearing of 0.2 eV. Each energy had a search for lower electronic states. rev-vdW-DF2's also tested for a magnet, and the other methods have spin only where it found one. Free molecules and solids were relaxed in rev-vdW-DF2 too, in cells and meshes of their own, and each method has one cutoff for them and the slab. Atoms count as bonded within 1.22 times the sum of their covalent radii plus 0.1 Å, and hollows of different stacking aren't told apart. Wavenumbers are with the slab held still, so by the reduced mass the stretch of a bond to one of its atoms is too low, by up to about half where that atom is much the lighter.", "search": "The learned potential PET-MAD relaxed 112 starts, which were made by docking it at random sites. It then tried 96 changes to the lowest. Another learned potential relaxed 144 more starts. DFT relaxed 5 of the proposed structures.", "known_errors": ["Against 9 binding energies of H, O and small molecules on Ru, Rh and Ir, derived from measurements, the mean absolute error was 0.33 eV (29% of the mean size) in rev-vdW-DF2, 0.49 (43%) in r²SCAN+rVV10, 0.33 (29%) in optB88-vdW and 0.29 (25%) in RPBE. In rev-vdW-DF2, all of them were too strong. RPBE's error is mostly that of NH₃ and two alkanes, which it binds too weakly or not at all. In rev-vdW-DF2, 7 differences between them of over 0.2 eV (0.61 on average) were 25% off, and 100% had the right sign. So rev-vdW-DF2 missed our pass mark (0.2 eV and 25%, with differences under 50% off and 85% right in sign). Trends between faces are barely tested. No measured case had a halogen, a precursor or a large ligand, or was on Mo or a compound.", "In all 26 whole reactions that were checked against tabulated enthalpies (of metal halides, carbonyls and RuO₄), all four methods put the way from the gaseous precursor to the film too far uphill, by a mean 1.6 to 1.9 eV a molecule (47% to 57% of the mean size). Their spread doesn't show this error, and how it's shared among the steps is unknown.", "A random 75 early fragments were searched again, about three times as hard and from another seed. In rev-vdW-DF2 that found a state over 0.1 eV lower (3% of a mean formation energy) in 6 of them, by at most 0.8 eV. The larger ones among them had had about 50 to 65 starts on PET-MAD, where later ones have 112."], "first_starts_that_became_something_else_on_PET-MAD": {"MoO(NH3)Cl2* + 2 Cl*": 30, "MoO(NH3)Cl3* + Cl*": 27, "MoO(NH3)Cl* + 3 Cl*": 6, "MoOCl2* + NH3* + 2 Cl*": 4, "others": 4}, "formation_energy_eV": {"reaction": "Mo(solid) + 4 HCl(g) + NH3(g) + H2O(g) → MoO(NH3)Cl4* + 3 H2(g)", "rev-vdW-DF2": -6.83, "r²SCAN+rVV10": -7.48, "optB88-vdW": -7.39, "RPBE": -4.23, "range": "3.25 eV, 50% of their mean size (0.65 eV without RPBE)", "signs": "agree"}, "in_rev-vdW-DF2": {"bonded": "Mo to 1 Mo; Cl to 1 Mo (×3); O to 2 Mo", "bonds_to_the_slab_Å": {"Mo1–Mo(s)": [2.68], "Cl2–Mo(s)": [2.56], "Cl3–Mo(s)": [2.52], "Cl4–Mo(s)": [2.41], "O10–Mo(s)": [2.04, 2.09]}, "own_bonds_Å": {"Mo1–Cl2": 2.5, "Mo1–Cl3": 2.55, "Mo1–Cl4": 2.53, "Mo1–Cl5": 2.4, "Mo1–N6": 2.23, "Mo1–O10": 1.9}, "bader_charge_e": -1.57, "bader_charges_e": {"Mo1": 1.61, "Cl2": -0.59, "Cl3": -0.59, "Cl4": -0.56, "Cl5": -0.57, "N6": -1.01, "O10": -1.04}, "work_function_eV": {"clean": 4.15, "with_it": 4.63}, "d_band_centre_of_the_bonded_atoms_when_clean_eV": -0.33, "largest_move_of_a_slab_atom_Å": 0.37, "wavenumbers_cm-1": "52 68 70 75 76 109 123 131 147 157 197 205 215 218 229 231 297 309 326 388 452 635 643 686 1181 1578 1600 3319 3434 3440", "poses_and_their_eV_above_it_on_the_structures_mesh": [["Mo to 1 Mo; Cl to 1 Mo (×3); O to 2 Mo", 0.0], ["Mo to 1 Mo; Cl to 1 Mo (×3); O to 2 Mo", 0.07], ["Mo to 3 Mo; Cl to 1 Mo (×3); O to 1 Mo", 0.08], ["Mo to 3 Mo; Cl to 1 Mo (×4); O to 4 Mo", 0.2], ["Mo to 2 Mo; Cl to 1 Mo (×2); Cl to 2 Mo; O to 2 Mo", 0.36]], "structure_Å": "Mo1 0.00 0.00 2.42; Cl2 2.49 -0.09 2.30; Cl3 -2.54 0.06 2.27; Cl4 0.23 2.50 2.11; Cl5 -0.15 0.92 4.64; N6 0.06 -1.84 3.69; H7 -0.84 -2.34 3.65; H8 0.79 -2.49 3.39; H9 0.23 -1.55 4.66; O10 -0.25 -1.46 1.23; Mo(s) -0.04 0.00 -0.25; Mo(s) 3.03 0.11 -0.20; Mo(s) -3.01 0.02 -0.21; Mo(s) 0.09 3.04 -0.24; Mo(s) -0.07 -2.86 -0.24"}, "run_times": ["a search for a fragment's poses with the learned potential PET-MAD (118 atoms): 3,058 s on 16 vCPUs (Intel Xeon).", "relaxations with a learned potential, and not DFT (118 atoms): 20 s on one shared H100.", "rev-vdW-DF2 relaxation of a slab, 6 runs (108 to 118 atoms): 56 to 1,186 s each on 16 vCPUs (AMD EPYC, Intel Xeon).", "rev-vdW-DF2 single point on a slab, with a search for lower electronic states, 3 runs (108 to 118 atoms): 31 to 1,669 s each on 16 vCPUs (AMD EPYC, Intel Xeon).", "r²SCAN+rVV10 single point on a slab, with a search for lower electronic states, 2 runs (108 to 118 atoms): 219 to 227 s each on 16 vCPUs (AMD EPYC).", "optB88-vdW single point on a slab, with a search for lower electronic states, 2 runs (108 to 118 atoms): 73 to 95 s each on 16 vCPUs (AMD EPYC, Intel Xeon).", "RPBE single point on a slab, with a search for lower electronic states, 2 runs (108 to 118 atoms): 90 to 122 s each on 16 vCPUs (AMD EPYC, Intel Xeon).", "rev-vdW-DF2 force constants of an adsorbate by finite differences in the DFT code, 2 runs (118 atoms): 560 to 637 s each on 16 vCPUs (AMD EPYC)."]}